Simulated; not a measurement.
{"subject": "A step of wet etching: the Si–C bond of Si(CH₂SiH₃)F₂–CH₂SiH₃, attacked in water by F⁻, with 3 further water molecules", "context": "The cluster is a free molecule that stands for one site of SiC or SiCO, with no lattice to hold it. The etchant is met in ammonium fluoride and buffered HF. Clusters and etchants are crossed systematically, so this needn't be a workable etch, and one step's rate isn't a film's etch rate.", "cluster_smiles": "F[Si:1](F)(C[SiH3])[CH2:2][SiH3]", "etchant_smiles": "[F-:3]", "numbered_atoms": "1 is the centre, 2 leaves it, and 3 or an atom like it attacks. Protons on N, O, S and halogens are free to move, so the names are of the starting forms.", "total_charge": -1, "method": {"search": "A learned potential (OrbMol-v2), with a correction for the solvent that we fitted to DFT, searched at random for the complexes, intermediates and saddles, with protons passing directly or by way of the other molecules. It kept only paths on which the named etchant breaks the named bond, though a water may bind the centre too, and which leave the cluster's other bonds whole. So an attack by another of the molecules, on another bond or on a capping group may be faster. Most of that search ran on a quicker network that we taught to copy the potential, which then refined the lowest. All structures are closed shells, so no path by way of radicals, or of the solid's own electrons and holes, was searched.", "structures_and_vibrations": "B3LYP-D4 in PySCF, in a C-PCM continuum of water with SMD's radii (but at least 2 Å for metals), then converged the lowest candidates, followed each saddle downhill to both its ends by relaxations in short steps, and gave the vibrations, by differences of its forces. Its basis is def2-SVP on H to F, and def2-TZVP on heavier atoms without the main groups' f functions, with diffuse functions on N, chalcogens and halogens. Every structure, vibration and energy here is from DFT or beyond. ", "energies": "Final energies are single points by PySCF, in the def2-TZVPD basis with density fitting, in SMD's continuum of water at 25 °C, with SMD18's radii for Br and I and at least 2 Å for each metal. Elements past Kr have def2's scalar-relativistic core potentials, and there is no other relativity, no spin–orbit coupling and no counterpoise correction. The second continuum is C-PCM, with 1.2 times the van der Waals radii (1.32 Å for H, and at least 2.4 Å for metals) and no surface tensions. The values in a vacuum are on the same structures. There most ions with two or more negative charges don't bind their last electrons, which only the basis holds in. CCSD(T) is a composite estimate of its basis limit in a vacuum, with ωB97M-V's solvation energy added: Hartree–Fock in quadruple zeta, MP2's correlation extrapolated from triple and quadruple zeta (both by PySCF), and Psi4's DLPNO-CCSD(T) less its local MP2 in triple zeta, with its normal cut-offs, but for a tight one on pairs and looser ones on triples. The bases are jun-cc-pV(n+d)Z for H, B to F and Al to Cl, cc-pwCVnZ for the d block, and aug-cc-pwCVnZ less its highest diffuse shell for the heavier p block, with core potentials from Cu on. The d block's outer cores and the heavier p block's d shells are correlated, and other cores are frozen. On 14 small reactions of ours, the local approximation was 0.014 eV (0.6% of their mean size) from canonical CCSD(T) on average, and at most 0.04 eV (3%), and bound every complex a little too weakly.", "charges_and_bond_orders": "Charges, Wiberg's bond orders (both in intrinsic atomic orbitals) and frontier levels are ωB97M-V's in SMD. Atoms are numbered by their lines in that point's own structure, and angles are in degrees.", "free_energies": "A free energy adds to each method's energy the zero-point and thermal terms of a rigid rotor and harmonic oscillator, with Grimme's free-rotor entropy for soft modes, at 1 mol/L. Each state is the lowest arrangement that was found for it, with no symmetry number or entropy of conformers, so values are for one bond. Changes of conformer and of hydrogen bonds, the moves of protons away from an intermediate's centre or within the reactants' and products' complexes, and a metal's uptake of water are all taken to be fast.", "barriers_and_rates": "The barrier is the largest rise in free energy along the path, from the separate reactants, their complex, or any intermediate that is reached before that rise's top. B3LYP-D4, with estimated thermal terms, judges which minima off the path are so reached. But where such a minimum seemed deep enough to raise the barrier, and its way in lay within about 30 kJ/mol of that top, ωB97M-V at 25 °C settles it for all methods. Every method's barrier is along the path that is lowest by ωB97M-V, which needn't be its own lowest. Rates are Eyring's, with no tunnelling or recrossing. The continuum is that of pure water at 25 °C at every temperature, which is a rough stand-in for a hot or concentrated bath, and its own entropy is counted in the energy. Bringing molecules together costs a gas's entropy here, so a barrier from the separate reactants probably grows too fast with temperature, by roughly 15 kJ/mol in 100 K, and these rates give no reliable activation energy."}, "known_errors": "These calculations missed their check against measurements, in every method. On 31 measured rates of molecules in water, ωB97M-V's barriers are 13 kJ/mol (17%) off on average, which is over a hundredfold in rate. It orders 49 of 53 clearly different pairs of molecules' rates rightly, but its differences are about as far off as the measured ones are large. Against 19 etch rates of Si, Ge and their compounds, each taken as one site's barrier, it's 27 kJ/mol (30%) off, and orders only 16 of 21 clear pairs rightly, so it doesn't predict selectivities. Its 22 activation energies are 30 kJ/mol (51%) too low on average. No molecule tested an oxidation, fluoride's attack on Si, or any bond of Si or Ge but Si–O, and nothing tested HfO₂, ZrO₂, a low-k film or any III–V compound but AlN. In our own tests, three new searches in place of the one, with an earlier and less thorough way of following them up, moved 102 barriers by 4 kJ/mol (6%) on average, 13 of them by over 10, and by at most 26. Converging and vibrating the structures again in a triple-zeta basis on every atom moved 21 smaller cases' barriers by 1.2 kJ/mol (1.4%) on average, and by at most 4. The forces leave out the grid's response. Adding it, on a finer grid, moved 34 structures' free energies by 0.3 kJ/mol on average (0.4% of a typical barrier), and by at most 3.", "separate_reactants": {"about": "The zero of every level is the cluster alone at 1 mol/L, and the etchant together with its waters at 1 mol/L, each in the continuum.", "cluster": {"centre": "Si2", "centre's_charge": 1.85, "centre's_neighbours": [{"atoms": "Si2–C6", "group": "CH₂(Si), which leaves", "length_ang": 1.836, "bond_order": 0.81, "charge": -1.15}, {"atoms": "Si2–F1", "group": "F", "length_ang": 1.623, "bond_order": 0.64, "charge": -0.58, "hydrogen_bonds_accepted": 0, "angle_from_the_leaving_atom": 109}, {"atoms": "Si2–F3", "group": "F", "length_ang": 1.623, "bond_order": 0.63, "charge": -0.58, "hydrogen_bonds_accepted": 0, "angle_from_the_leaving_atom": 109}, {"atoms": "Si2–C4", "group": "CH₂(Si)", "length_ang": 1.837, "bond_order": 0.82, "charge": -1.14, "angle_from_the_leaving_atom": 117}], "highest_filled_eV": -10.735, "lowest_empty_eV": 0.97}, "etchant_with_its_waters": {"molecules": "F⁻ + 3 H₂O", "highest_filled_eV": -11.043, "imaginary_modes_counted_as_real_per_cm": ["44i"]}}, "mechanism": "associative: the centre takes a new group, and the bond breaks afterwards", "lowest_path_found": [{"point": "the reactants' complex", "molecules": "Si₃C₂H₁₀F₂ + F⁻ + 3 H₂O", "free_energy_at_25_C_kJ_per_mol": {"ωB97M-V": 33.1, "PBE0-D3(BJ)": 32.1, "r²SCAN-D4": 31.0, "LC-ωPBE-D3(BJ)": 34.6, "ωB97M-V in C-PCM": 39.1}, "energy_without_thermal_terms_by_ωB97M-V_kJ_per_mol": -24.7, "centre": "Si2", "centre's_charge": 1.84, "centre's_neighbours": [{"atoms": "Si2–C6", "group": "CH₂(Si), which leaves", "length_ang": 1.832, "bond_order": 0.83, "charge": -1.14}, {"atoms": "Si2–F1", "group": "F", "length_ang": 1.627, "bond_order": 0.63, "charge": -0.57, "hydrogen_bonds_accepted": 1, "angle_from_the_leaving_atom": 109}, {"atoms": "Si2–F3", "group": "F", "length_ang": 1.627, "bond_order": 0.63, "charge": -0.57, "hydrogen_bonds_accepted": 1, "angle_from_the_leaving_atom": 109}, {"atoms": "Si2–C4", "group": "CH₂(Si)", "length_ang": 1.834, "bond_order": 0.83, "charge": -1.14, "angle_from_the_leaving_atom": 118}], "imaginary_modes_counted_as_real_per_cm": ["13i", "10i"]}, {"point": "saddle 1", "what": "Between the two ends of its descents, Si2–F8 forms.", "unstable_mode_per_cm": "88i", "that_mode_mostly_changes": ["Si2–F8"], "free_energy_at_25_C_kJ_per_mol": {"ωB97M-V": 35.2, "PBE0-D3(BJ)": 41.4, "r²SCAN-D4": 35.5, "LC-ωPBE-D3(BJ)": 42.0, "ωB97M-V in C-PCM": 42.6}, "energy_without_thermal_terms_by_ωB97M-V_kJ_per_mol": -29.7, "centre": "Si2", "centre's_charge": 1.8, "centre's_neighbours": [{"atoms": "Si2–C6", "group": "CH₂(Si), which leaves", "length_ang": 1.849, "bond_order": 0.81, "charge": -1.12}, {"atoms": "Si2–F1", "group": "F", "length_ang": 1.656, "bond_order": 0.57, "charge": -0.62, "hydrogen_bonds_accepted": 0, "angle_from_the_leaving_atom": 101}, {"atoms": "Si2–F3", "group": "F", "length_ang": 1.625, "bond_order": 0.63, "charge": -0.58, "hydrogen_bonds_accepted": 0, "angle_from_the_leaving_atom": 115}, {"atoms": "Si2–C4", "group": "CH₂(Si)", "length_ang": 1.849, "bond_order": 0.82, "charge": -1.11, "angle_from_the_leaving_atom": 122}, {"atoms": "Si2–F8", "group": "F", "length_ang": 2.487, "bond_order": 0.12, "charge": -0.65, "hydrogen_bonds_accepted": 3, "angle_from_the_leaving_atom": 81}]}, {"point": "intermediate 1", "what": "an adduct", "molecules": "Si₃C₂H₁₀F₃⁻ + 3 H₂O", "free_energy_at_25_C_kJ_per_mol": {"ωB97M-V": 17.5, "PBE0-D3(BJ)": 27.0, "r²SCAN-D4": 18.4, "LC-ωPBE-D3(BJ)": 27.7, "ωB97M-V in C-PCM": 15.7}, "energy_without_thermal_terms_by_ωB97M-V_kJ_per_mol": -57.5, "centre": "Si2", "centre's_charge": 1.78, "centre's_neighbours": [{"atoms": "Si2–C6", "group": "CH₂(Si), which leaves", "length_ang": 1.875, "bond_order": 0.78, "charge": -1.1}, {"atoms": "Si2–F1", "group": "F", "length_ang": 1.733, "bond_order": 0.48, "charge": -0.67, "hydrogen_bonds_accepted": 0, "angle_from_the_leaving_atom": 93}, {"atoms": "Si2–F3", "group": "F", "length_ang": 1.663, "bond_order": 0.58, "charge": -0.6, "hydrogen_bonds_accepted": 0, "angle_from_the_leaving_atom": 118}, {"atoms": "Si2–C4", "group": "CH₂(Si)", "length_ang": 1.875, "bond_order": 0.78, "charge": -1.1, "angle_from_the_leaving_atom": 125}, {"atoms": "Si2–F8", "group": "F", "length_ang": 1.827, "bond_order": 0.39, "charge": -0.62, "hydrogen_bonds_accepted": 2, "angle_from_the_leaving_atom": 89}]}, {"point": "saddle 2", "what": "Between the two ends of its descents, Si2–O11 forms, Si2–C6 breaks and H26 moves from O11 to C6.", "unstable_mode_per_cm": "1116i", "that_mode_mostly_changes": ["C6–H26", "O11–H26"], "free_energy_at_25_C_kJ_per_mol": {"ωB97M-V": 158.7, "PBE0-D3(BJ)": 166.3, "r²SCAN-D4": 146.2, "LC-ωPBE-D3(BJ)": 174.8, "ωB97M-V in C-PCM": 151.0}, "energy_without_thermal_terms_by_ωB97M-V_kJ_per_mol": 87.5, "centre": "Si2", "centre's_charge": 1.84, "centre's_neighbours": [{"atoms": "Si2–C6", "group": "CH₂(Si), which leaves", "length_ang": 2.443, "bond_order": 0.26, "charge": -1.13}, {"atoms": "Si2–F1", "group": "F", "length_ang": 1.708, "bond_order": 0.5, "charge": -0.64, "hydrogen_bonds_accepted": 0, "angle_from_the_leaving_atom": 88}, {"atoms": "Si2–F3", "group": "F", "length_ang": 1.701, "bond_order": 0.51, "charge": -0.65, "hydrogen_bonds_accepted": 0, "angle_from_the_leaving_atom": 87}, {"atoms": "Si2–C4", "group": "CH₂(Si)", "length_ang": 1.898, "bond_order": 0.73, "charge": -1.09, "angle_from_the_leaving_atom": 91}, {"atoms": "Si2–F8", "group": "F", "length_ang": 1.702, "bond_order": 0.51, "charge": -0.59, "hydrogen_bonds_accepted": 1, "angle_from_the_leaving_atom": 167}, {"atoms": "Si2–O11", "group": "OH₂", "length_ang": 1.86, "bond_order": 0.45, "charge": -0.78, "hydrogen_bonds_accepted": 0, "angle_from_the_leaving_atom": 73}], "other_changing_bonds": [{"atoms": "C6–H26", "length_ang": 1.514, "bond_order": 0.3}, {"atoms": "O11–H26", "length_ang": 1.146, "bond_order": 0.48}]}, {"point": "the products' complex", "molecules": "Si₂CH₆OF₃⁻ + SiCH₆ + 2 H₂O", "free_energy_at_25_C_kJ_per_mol": {"ωB97M-V": -76.7, "PBE0-D3(BJ)": -60.7, "r²SCAN-D4": -77.2, "LC-ωPBE-D3(BJ)": -63.5, "ωB97M-V in C-PCM": -82.9}, "energy_without_thermal_terms_by_ωB97M-V_kJ_per_mol": -148.2, "centre": "Si2", "centre's_charge": 1.9, "centre's_neighbours": [{"atoms": "Si2–C6", "group": "CH₃(Si), which leaves", "length_ang": 4.336, "bond_order": 0, "charge": -0.88}, {"atoms": "Si2–F1", "group": "F", "length_ang": 1.655, "bond_order": 0.58, "charge": -0.61, "hydrogen_bonds_accepted": 0}, {"atoms": "Si2–F3", "group": "F", "length_ang": 1.728, "bond_order": 0.49, "charge": -0.66, "hydrogen_bonds_accepted": 0}, {"atoms": "Si2–C4", "group": "CH₂(Si)", "length_ang": 1.869, "bond_order": 0.74, "charge": -1.13}, {"atoms": "Si2–F8", "group": "F", "length_ang": 1.747, "bond_order": 0.45, "charge": -0.63, "hydrogen_bonds_accepted": 1}, {"atoms": "Si2–O11", "group": "OH", "length_ang": 1.682, "bond_order": 0.7, "charge": -0.87, "hydrogen_bonds_accepted": 1}]}], "barrier": {"at_25_C_kJ_per_mol": {"ωB97M-V": 158.7, "PBE0-D3(BJ)": 166.3, "r²SCAN-D4": 146.2, "LC-ωPBE-D3(BJ)": 174.8, "ωB97M-V in C-PCM": 151.0}, "range_over_the_methods_kJ_per_mol": 28.6, "that_range_as_percent_of_ωB97M-V's_barrier": 18, "by_ωB97M-V_it_runs": "from the separate reactants to saddle 2", "its_parts_by_ωB97M-V_kJ_per_mol": {"energy_in_a_vacuum": 10.3, "the_continuum": 77.2, "zero_point_energy": 5.0, "thermal_enthalpy": -6.5, "minus_T_times_entropy": 72.8}, "the_same_rise_by_the_structures'_B3LYP-D4_kJ_per_mol": 193.2}, "rates": [{"celsius": 25, "barrier_by_ωB97M-V_kJ_per_mol": 158.7, "log10_of_the_rate_per_second_with_1_mol_per_L_of_etchant": {"ωB97M-V": -15.0, "PBE0-D3(BJ)": -16.3, "r²SCAN-D4": -12.8, "LC-ωPBE-D3(BJ)": -17.8, "ωB97M-V in C-PCM": -13.7}, "log10_of_the_dilute_rate_constant_from_the_separate_reactants_by_ωB97M-V_L_per_mol_s": -15.0}, {"celsius": 80, "barrier_by_ωB97M-V_kJ_per_mol": 171.2, "log10_of_the_rate_per_second_with_1_mol_per_L_of_etchant": {"ωB97M-V": -12.5, "PBE0-D3(BJ)": -13.6, "r²SCAN-D4": -10.6, "LC-ωPBE-D3(BJ)": -14.8, "ωB97M-V in C-PCM": -11.3}}], "other_minima": [{"point": "intermediate 2", "what": "an adduct", "molecules": "Si₃C₂H₁₁OF₂⁻ + HF + 2 H₂O", "free_energy_at_25_C_kJ_per_mol": {"ωB97M-V": 41.8, "PBE0-D3(BJ)": 46.5, "r²SCAN-D4": 39.6, "LC-ωPBE-D3(BJ)": 47.7, "ωB97M-V in C-PCM": 30.5}, "energy_without_thermal_terms_by_ωB97M-V_kJ_per_mol": -32.4, "centre": "Si2", "centre's_charge": 1.75, "centre's_neighbours": [{"atoms": "Si2–C6", "group": "CH₂(Si), which leaves", "length_ang": 1.882, "bond_order": 0.76, "charge": -1.1}, {"atoms": "Si2–F1", "group": "F", "length_ang": 1.742, "bond_order": 0.46, "charge": -0.68, "hydrogen_bonds_accepted": 0, "angle_from_the_leaving_atom": 92}, {"atoms": "Si2–F3", "group": "F", "length_ang": 1.808, "bond_order": 0.4, "charge": -0.65, "hydrogen_bonds_accepted": 1, "angle_from_the_leaving_atom": 90}, {"atoms": "Si2–C4", "group": "CH₂(Si)", "length_ang": 1.881, "bond_order": 0.76, "charge": -1.1, "angle_from_the_leaving_atom": 123}, {"atoms": "Si2–O10", "group": "OH", "length_ang": 1.71, "bond_order": 0.65, "charge": -0.82, "hydrogen_bonds_accepted": 1, "angle_from_the_leaving_atom": 119}]}], "net_reaction": {"about": "That bond's reaction with the neutral reagent, between separate molecules in the continuum with no explicit water, each at 1 mol/L but for water, which is pure. Against eight measured equilibria, ωB97M-V's net reactions are 28 kJ/mol (109%) too favourable for the four in which HF replaces a borate's OH, and 6 (47%) off on average for the rest. Against the NBS tables (Wagman et al., J. Phys. Chem. Ref. Data 11, Suppl. 2, 1982), ωB97M-V in SMD hydrates a lone HF 14 kJ/mol (43%) too weakly, and a water 4 kJ/mol (16%) too strongly, which by itself makes the side with HF too high.", "smiles": "F + F[Si](F)(C[SiH3])C[SiH3] >> C[SiH3] + F[Si](F)(F)C[SiH3]", "free_energy_at_25_C_kJ_per_mol": {"ωB97M-V": -121.1, "PBE0-D3(BJ)": -113.4, "r²SCAN-D4": -127.4, "LC-ωPBE-D3(BJ)": -112.1, "CCSD(T)": -122.4, "ωB97M-V in C-PCM": -124.7}, "energy_without_thermal_terms_by_ωB97M-V_kJ_per_mol": -115.8}, "other_saddles_or_held_points": {"about": "These are the structures' own B3LYP-D4 energies, with no thermal terms, above the reactants' complex. None is on the paths above.", "list": [{"between": ["the reactants' complex", "intermediate 2"], "is_a_saddle": true, "energy_kJ_per_mol": 33.0, "changing_bonds_ang": ["Si–O 1.87", "F–H 1.26", "O–H 1.25", "O–H 1.11", "O–H 1.17"]}, {"between": ["the products' complex", "intermediate 2"], "is_a_saddle": true, "energy_kJ_per_mol": 153.8, "changing_bonds_ang": ["Si–C 2.19", "Si–F 2.86", "C–H 1.23", "F–H 1.39"]}]}, "starts_in_the_search": 7330, "doubts": ["Some of these results are doubtful; see the notes after them."], "series": ["SiF–CH₂SiH₃, with F or CH₂SiH₃ on the centre, in which what changes is the number of CH₂SiH₃ groups on the centre", "Si(CH₂SiH₃)F₂–CH₂SiH₃ with each etchant"], "structures_ang": {"the separate cluster": ["F 1.136 -1.519 1.527", "Si 0.130 -0.770 0.498", "F -1.337 -1.204 1.040", "C 0.364 -1.466 -1.185", "Si -0.762 -0.843 -2.557", "C 0.324 1.046 0.689", "Si 0.230 1.783 2.417", "H 1.407 -1.263 -1.489", "H 0.254 -2.564 -1.122", "H -2.186 -1.106 -2.224", "H -0.587 0.619 -2.748", "H -0.437 -1.532 -3.831", "H -0.449 1.529 0.064", "H 1.300 1.324 0.250", "H 0.370 3.259 2.346", "H -1.074 1.462 3.052", "H 1.317 1.245 3.273"], "the reactants' complex": ["F 0.974 0.580 2.025", "Si 0.692 -0.626 0.970", "F 2.142 -0.808 0.255", "C 0.291 -2.148 1.913", "Si -1.357 -2.202 2.819", "C -0.514 -0.056 -0.285", "Si -0.947 -1.235 -1.684", "F 0.934 2.729 -1.615", "O 2.677 0.894 -2.194", "O -1.376 2.706 -2.777", "O 1.036 3.390 0.892", "H 0.308 -2.993 1.200", "H 1.098 -2.328 2.646", "H -1.438 -1.107 3.819", "H -1.505 -3.502 3.521", "H -2.478 -2.047 1.858", "H -1.450 0.198 0.243", "H -0.127 0.878 -0.732", "H 0.258 -1.553 -2.491", "H -1.498 -2.504 -1.144", "H -1.965 -0.616 -2.568", "H 2.648 0.271 -1.453", "H 2.002 1.591 -1.962", "H -1.937 2.115 -2.255", "H -0.492 2.698 -2.311", "H 0.995 3.124 -0.069", "H 1.027 2.552 1.378"], "saddle 1": ["F -2.245 1.541 1.028", "Si -1.120 0.458 0.473", "F -1.628 -0.819 1.340", "C -1.548 0.383 -1.324", "Si -0.909 1.798 -2.377", "C 0.442 1.236 1.083", "Si 0.798 1.101 2.918", "F 0.466 -1.345 -0.169", "O 2.433 -0.564 -1.690", "O 1.404 -2.825 1.768", "O -0.871 -3.299 -1.293", "H -2.650 0.392 -1.399", "H -1.188 -0.554 -1.770", "H -1.412 1.672 -3.769", "H -1.352 3.110 -1.838", "H 0.577 1.800 -2.421", "H 1.308 0.843 0.532", "H 0.361 2.314 0.853", "H 1.030 -0.308 3.324", "H 2.012 1.884 3.266", "H -0.336 1.627 3.721", "H 1.672 -0.845 -1.114", "H 2.186 0.320 -2.001", "H 1.047 -2.233 1.053", "H 1.420 -2.266 2.559", "H -0.377 -2.542 -0.880", "H -1.521 -2.878 -1.873"], "intermediate 1": ["F -0.955 2.417 1.331", "Si -0.051 1.091 0.676", "F 0.177 0.542 2.229", "C -1.530 0.415 -0.258", "Si -2.757 -0.538 0.779", "C 1.255 2.213 -0.066", "Si 2.698 2.574 1.064", "F 0.950 -0.357 0.186", "O 1.241 -0.922 -2.514", "O 0.357 -2.967 0.395", "O -0.666 -3.001 -2.163", "H -1.210 -0.241 -1.082", "H -2.085 1.261 -0.698", "H -3.344 0.314 1.848", "H -3.882 -1.046 -0.054", "H -2.133 -1.715 1.440", "H 1.666 1.759 -0.982", "H 0.802 3.180 -0.339", "H 2.252 3.235 2.320", "H 3.421 1.331 1.443", "H 3.684 3.480 0.412", "H 0.572 -1.640 -2.533", "H 1.220 -0.633 -1.580", "H 0.570 -2.006 0.413", "H -0.311 -3.084 1.088", "H -1.553 -2.611 -2.140", "H -0.387 -3.051 -1.215"], "saddle 2": ["F -0.432 0.833 -0.186", "Si 0.577 -0.483 0.222", "F 1.406 -1.857 0.786", "C 1.301 -0.609 -1.528", "Si 2.804 0.447 -1.833", "C -1.257 -1.981 -0.378", "Si -2.517 -1.129 -1.422", "F 1.680 0.562 0.987", "O 0.758 2.787 2.308", "O -1.711 1.597 2.577", "O -0.469 -0.684 1.746", "H 0.539 -0.319 -2.269", "H 1.580 -1.653 -1.746", "H 3.947 0.069 -0.958", "H 3.288 0.311 -3.239", "H 2.530 1.894 -1.621", "H -0.565 -2.577 -0.992", "H -1.778 -2.720 0.266", "H -3.488 -2.052 -2.097", "H -1.915 -0.326 -2.522", "H -3.365 -0.203 -0.616", "H 0.774 3.554 1.716", "H 1.147 2.055 1.785", "H -1.938 1.541 3.518", "H -0.879 2.130 2.543", "H -1.016 -1.311 0.958", "H -1.000 0.121 1.995"], "the products' complex": ["F 3.327 0.842 0.221", "Si 1.717 0.620 -0.088", "F 1.997 1.167 -1.703", "C 1.159 -1.075 -0.645", "Si 2.533 -2.333 -0.775", "C -2.498 -0.316 -0.487", "Si -2.291 0.996 -1.800", "F 1.535 0.198 1.597", "O -0.691 -0.564 2.937", "O -1.352 2.085 2.093", "O 0.683 1.917 0.191", "H 0.416 -1.479 0.061", "H 0.682 -1.008 -1.635", "H 2.014 -3.653 -1.226", "H 3.203 -2.543 0.536", "H 3.572 -1.905 -1.750", "H -2.501 -1.319 -0.942", "H -3.449 -0.175 0.052", "H -2.274 2.361 -1.210", "H -1.028 0.811 -2.562", "H -3.414 0.944 -2.776", "H 0.154 -0.370 2.476", "H -0.448 -0.676 3.868", "H -1.275 1.198 2.501", "H -0.645 2.072 1.410", "H -1.676 -0.269 0.242", "H 0.551 2.477 -0.587"], "intermediate 2": ["F 0.925 -1.243 -1.854", "Si 0.789 -0.347 -0.366", "F 0.483 0.634 1.122", "C 2.225 0.782 -0.813", "Si 1.704 2.290 -1.781", "C 0.997 -1.897 0.679", "Si -0.586 -2.849 0.945", "F -1.976 -0.434 -2.905", "O -1.466 0.713 2.914", "O -0.782 0.094 -0.879", "O -2.597 1.578 0.544", "H 2.734 1.135 0.099", "H 2.961 0.235 -1.425", "H 2.866 3.164 -2.108", "H 1.062 1.918 -3.070", "H 0.733 3.122 -1.020", "H 1.404 -1.646 1.672", "H 1.706 -2.583 0.185", "H -1.598 -2.043 1.680", "H -0.353 -4.086 1.743", "H -1.197 -3.269 -0.344", "H -2.457 2.535 0.471", "H -0.683 0.597 2.325", "H -1.778 -0.188 3.088", "H -1.342 0.670 -0.305", "H -1.443 -0.232 -2.062", "H -2.333 1.351 1.467"]}, "notes_on_the_results": {"doubts": ["The structures' own method gives a barrier 35 kJ/mol higher, so ωB97M-V's own saddle may lie elsewhere."]}, "run_times": ["search by a learned potential (OrbMol-v2) plus a model of solvation (27 atoms): 845 s on 32 vCPUs (AMD EPYC).", "convergence of saddles, with the descents to their ends, by B3LYP-D4 in C-PCM water, in PySCF, 6 runs (27 atoms): 524 to 2,017 s each on 8 vCPUs (AMD EPYC).", "relaxation of the lowest candidates by B3LYP-D4 in C-PCM water, in PySCF, 4 runs (27 atoms): 316 to 576 s each on 8 vCPUs (AMD EPYC).", "vibrations by B3LYP-D4 in C-PCM water, in PySCF, 7 runs (17 to 27 atoms): 193 to 1,347 s each on 16 vCPUs (AMD EPYC, Intel Xeon).", "def2-TZVPD single points in PySCF, in four functionals in SMD water, and in ωB97M-V also in C-PCM and a vacuum, 16 runs (2 to 27 atoms): 11 to 1,227 s each on 4 vCPUs (AMD EPYC, Intel Xeon).", "search by a learned potential (OrbMol-v2) plus a model of solvation, 3 runs (10 to 17 atoms): 21 to 170 s each on 16 vCPUs (AMD EPYC, Intel Xeon).", "relaxation of the lowest candidates by B3LYP-D4 in C-PCM water, in PySCF, 5 runs (2 to 17 atoms): 12 to 149 s each on 4 vCPUs (AMD EPYC, Intel Xeon).", "vibrations by B3LYP-D4 in C-PCM water, in PySCF, 4 runs (2 to 11 atoms): 7 to 190 s each on 4 vCPUs (AMD EPYC, Intel Xeon).", "search by a learned potential (OrbMol-v2) plus a model of solvation, 2 runs (2 to 8 atoms): 11 to 21 s each on 4 vCPUs (AMD EPYC, Intel Xeon)."]}